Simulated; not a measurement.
{"formula": "Sr3Pd4Sb4", "space_group": "Immm", "property": "Mössbauer parameters", "of": {"nucleus": "121Sb"}, "method": {"name": "r²SCAN+rVV10", "program": "dft", "known_error": "In our tests its isomer shifts missed 16 measured ones by 0.5 mm/s on average, and its quadrupole couplings missed 83 measured ones of various elements, three of them Sb's, by 10% in the median."}, "notes": ["The parameters are for atoms at rest. Velocities are for the γ ray of 37.13 keV. The coupling is eQVzz, for the ground level's tabulated quadrupole moment Q of −543 mb (Stone, IAEA, INDC(NDS)-0833, 2021). A site's number counts its element's sites in the structure's order.", "The isomer shift is against InSb, from the density at the nucleus by a straight line that is fitted to the measured shifts of 16 sites. In our tests that line put InSb itself at +0.47 mm/s, and not at zero. How well it ranks similar crystals hasn't been tested.", "Spin–orbit coupling is left out, which can move the gradients at and beside Sb. In our tests it moved some heavy elements' by next to nothing, and Bi's in Bi₂Se₃ by over half.", "Where the asymmetry is near 1, the signs and Vzz's axis say little."], "caution": "Some of these results are doubtful; see the notes after them.", "structure": {"cell": {"a": 4.555, "b": 4.63, "c": 26.251}, "sites": [["Sr", "2a", 0, 0, 0], ["Sr", "4j", 0.5, 0, 0.3487], ["Pd", "4i", 0, 0, 0.2501], ["Pd", "4j", 0.5, 0, 0.0985], ["Sb", "4i", 0, 0, 0.4453], ["Sb", "4j", 0.5, 0, 0.1976]], "relaxed_in": "r²SCAN+rVV10", "starting_structure": "a calculated one from the Alexandria database"}, "values": {"sites": {"Sb1": {"isomer_shift_mm_per_s": 0.99, "quadrupole_coupling_mm_per_s": -12.73, "Vzz_1e21_V_per_m2": 29.0, "asymmetry": 0.08, "Vzz_axis": "along c (towards a neighbouring Sb)"}, "Sb2": {"isomer_shift_mm_per_s": 1.58, "quadrupole_coupling_mm_per_s": 0.83, "Vzz_1e21_V_per_m2": -1.88, "asymmetry": 0.86, "Vzz_axis": "along a"}}, "mean_isomer_shift_mm_per_s": 1.29}, "ground_state": {"method": "r²SCAN+rVV10", "program": "dft", "energy_above_hull_meV_per_atom": 0, "magnetic_order": "none"}, "notes_on_the_results": {"notes": ["At Sb2, a coarser mesh of k-points changes the quadrupole coupling by 0.12 mm/s.", "By Löwdin's projections, Sb1's valence shell holds 1.49 s and 3.65 p electrons, of which the p orbital along the axis of Vzz holds 0.99 electrons, and the two across it 1.33 each on average; Sb2's valence shell holds 1.49 s and 3.58 p electrons, of which the p orbital along the axis of Vzz holds 1.22 electrons, and the two across it 1.18 each on average. These counts move charge from anions to cations, so they compare only between sites with like neighbours, and to about 0.03 electron. In our tests such counts followed large changes of a gradient, but not always those of about 10%. In a few test crystals an s electron was worth about −19 mm/s of shift, and a p electron +1."]}, "run_times": {"this_property": ["r²SCAN+rVV10 single point with electric field gradients, 2 runs (11 atoms): 15 s (324 k-points) and 22 s (675 k-points) on 16 vCPUs (AMD EPYC).", "r²SCAN+rVV10 single point (11 atoms, 324 k-points): 22 s on 16 vCPUs (AMD EPYC).", "Together these used 16 vCPU-minutes."]}}